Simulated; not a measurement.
{"formula": "Sr2RhO4", "space_group": "I4/mmm", "property": "dilute substitutional solute", "of": {"solute": "Si"}, "method": {"name": "r²SCAN supercell, relaxed in a fixed cell and corrected for its strain", "program": "dft", "known_error": "In pure non-magnetic metals, plain r²SCAN missed 22 measured heats of solution by 0.13 eV on average and up to 0.5, 32 changes of volume by 0.6 Å³ and up to 3.8, with transition metals' the worst, and 18 bindings with a vacancy by 0.07 eV and up to 0.2, and all three heats at saturation were 0.3 to 0.7 eV too high; no compound was checked; no magnet was checked in this functional."}, "notes": ["One atom of Si took the place of one of Rh or Sr or O in a ferromagnetic supercell of 63 atoms that repeats every 10.4 Å, and the atoms were relaxed in the fixed cell. Each of four unlike sites was calculated.", "An element's sites are numbered in the order in which the structure lists them.", "The remaining notes are on the crystal's structure and ground state.", "A real form can lie above another if it is made at high pressure or temperature. DFT can also misrank two forms, as r²SCAN puts rutile above anatase, and hcp Co above bcc.", "Without a U, r²SCAN can turn an insulating oxide or halide with moments into a metal.", "r²SCAN can give a metal moments that are too large, or that the real one lacks, and can choose the wrong order."], "caution": "The crystal's structure or ground state is in some doubt; see the notes after the results.", "structure": {"cell": {"a": 3.889, "c": 12.643}, "sites": [["Sr", "4e", 0, 0, 0.3545], ["Rh", "2a", 0, 0, 0], ["O", "4c", 0, 0.5, 0], ["O", "4e", 0, 0, 0.162]], "relaxed_in": "r²SCAN", "starting_structure": "a calculated one from the Materials Project"}, "values": {"replaces": "Rh", "heat_of_solution_from_its_element_eV": -7.27, "chemical_potential_of_the_replaced_atom_for_that_heat_from_its_element_eV": -1.28, "heat_of_solution_at_saturation_eV": 1.65, "change_of_volume_Å3_per_solute_atom": -10.9}, "ground_state": {"method": "r²SCAN", "program": "dft", "energy_above_hull_meV_per_atom": 12, "magnetic_order": "ferromagnetic", "kind_of_order_is_decided_in_this_method": false}, "notes_on_the_results": {"notes": ["Its heat of solution on Rh is −7.27 eV, counted from Si (space group Fd-3m), so dissolving it gives off heat. By these energies the host can't form from its gas at 1000 K and 1 bar, so that is in the growth that needs the least of it, with a chemical potential, counted from the element at 0 K, of −1.28 eV for Rh, in equilibrium with solid Sr₄RhO₆ from the Materials Project and solid Sr₆Rh₅O₁₅ from the Materials Project. The heat would be −4.15 eV on Sr, 0.47 eV on O1 and 5.58 eV on O2. At saturation the heat on Rh is 1.65 eV, with chemical potentials, counted from the elements at 0 K, of −8.92 eV for Si and −1.28 eV for Rh, in equilibrium with solid Sr₄RhO₆ from the Materials Project, solid Sr₆Rh₅O₁₅ from the Materials Project and solid Sr₂SiO₄ from the Materials Project. The higher the heat at saturation, the less dissolves.", "With the Si on Rh, relaxing moves the nearest atoms: 6 O by 0.07 to 0.26 Å inwards. The Si stays on the site, and as nearest neighbours has 6 O at 1.79 to 1.88 Å. By the cell's stress and the host's bulk modulus, each atom of Si would shrink the crystal by 10.9 Å³, or 80% of a mean atom's volume. For the fixed cell's strain, 0.04 eV has been taken off its energy there. For a large misfit, larger cells changed the heats by up to 0.2 eV in our three tests, and may change them by more. The solute is set against the supercell relaxed without it, which lies 0.04 eV under the undistorted crystal. The Si has next to no moment. It changes the crystal's net moment by −1.59 μB.", "On Sr the Si would change the volume by −4.8 Å³, and has 9 O at 1.70 to 3.51 Å. On O1 it would change the volume by +17.2 Å³, ends 1.12 Å off the site, and has 2 O at 1.62 Å. On O2 it would change the volume by +18.3 Å³, and has 1 Rh at 2.09 Å and 1 Sr at 2.75 Å.", "No site between the atoms was calculated. Each cell was relaxed again after the Si had been pushed 0.3 Å off its place, so that no symmetry could hold it. That lowered the cell's energy by 0.09 eV for the lone Si on Rh and 4.48 eV for the lone Si on O1, and the results above are for those forms. A lower form may still have been missed. Zero-point motion and the entropy of vibrations are left out.", "The remaining notes are on the crystal's structure and ground state.", "The crystal lies 12 meV per atom above another structure of this formula, one from the Materials Project in space group I4_1/acd.", "The magnetic order is undecided, since the lowest states are too close to rank with confidence.", "The ground state leaves out spin–orbit coupling, which is strong on Rh, and can change or remove the moments, and with them the order and any gap."]}, "run_times": {"this_property": ["Choice of a supercell: 2 s on 16 vCPUs (AMD EPYC).", "r²SCAN single point, 12 runs (spin-polarised): from 6 s (7 atoms, 1,728 k-points) to 23 min (63 atoms, 192 k-points) on 16 vCPUs, summing to 59 min.", "r²SCAN relaxation in a fixed cell, 15 runs (63 atoms, 3×3×3 k-mesh, spin-polarised): from 26 s (5 steps) to 11 min (22 steps) on 16 vCPUs, summing to 46 min.", "Together these used 28 vCPU-hours.", "Its runs, timed or not, include those on the perfect crystal, but not any shared ones behind its elements' energies and its competing phases."]}}